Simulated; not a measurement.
{"formula": "YSc2AuN", "space_group": "P4/mmm", "property": "Bader charges", "method": {"name": "r²SCAN, with Bader's analysis of the density", "program": "our DFT code", "known_error": "In our tests on over 100 crystals, our DFT code's and VASP's mean charges of an element differed by 0.01 e in the median, and by about 0.3 e at most, in perchlorates, where our DFT code's match a calculation with all the electrons."}, "notes": ["A Bader charge is not an oxidation state: in a salt it's usually smaller, and in an alloy it also counts how the atoms share the space.", "Our own script averages the atoms' charges, and gives any maximum of the density on a bond between two like atoms of a non-metal or metalloid to those atoms.", "Electrons between the atoms, as in an electride, count as an atom's unless the density has a maximum there.", "The values leave out spin–orbit coupling."], "caution": "The crystal's structure or ground state is in some doubt; see the notes after the results.", "structure": {"cell": {"a": 4.383, "c": 4.78}, "sites": [["Y", "1a", 0, 0, 0], ["Sc", "2e", 0, 0.5, 0.5], ["Au", "1c", 0.5, 0.5, 0], ["N", "1b", 0, 0, 0.5]], "relaxed_in": "r²SCAN", "starting_structure": "a calculated one from the Alexandria database"}, "values": {"mean_charges_e": {"Y": 1.71, "Sc": 1.56, "Au": -2.8, "N": -2.04}, "mean_basin_volumes_Å3": {"Y": 14.8, "Sc": 11.8, "Au": 38.9, "N": 14.5}}, "ground_state": {"method": "r²SCAN", "program": "our DFT code", "energy_above_hull_meV_per_atom": 89, "magnetic_order": "ferromagnetic"}, "notes_on_the_results": {"notes": ["The remaining notes are on the crystal's structure and ground state.", "DFT often gives a metal weak moments that the real one lacks, so this one's may not be real."]}, "run_times": {"this_property": ["Our DFT code, r²SCAN single point with Bader charges (5 atoms, 896 k-points, spin-polarised): 56 s on 4 vCPUs (Intel Xeon)."]}}